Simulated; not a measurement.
{"formula": "Sc2CoZnC", "space_group": "P4/mmm", "property": "orbital make-up of the electronic states", "method": {"name": "r²SCAN, with Löwdin's projections of the states", "program": "our DFT code", "known_error": "In our tests on 61 crystals, our DFT code and VASP agreed within 0.05 eV on a centre and 1 point on a share nine times in ten, but another choice of orbitals often changes a share by 10 to 60% of itself, and typically moves a centre by 0.1 eV, or by 0.3 for an early metal's d and 0.7 for a metal's p."}, "notes": ["Our DFT code projects the states on free atoms' orbitals, made orthogonal by Löwdin's method, and our own script averages over energy, so counts and shares are approximate.", "A shell's centre is the mean energy of the middle 80% of its filled states, over all its element's atoms, and its marks are the means around their 10% and 90% points. Its count includes its share of the bonds, so a formally empty shell has one too.", "In our tests against measurement (in arXiv:1505.05245 and arXiv:2007.11150), r²SCAN put the d states of Zn and Cd 1.6 to 3.2 eV too high.", "Energies are from the Fermi level, and states are counted down to −12 eV, or −17 for Sc 3d, Zn 3d and C 2p. A shell may have gaps between its marks, so its centre is a mean and needn't be a level. Weight in a distant band can pull a mark far out, and the centre too.", "Densities of states are of both spins, and are converged to about 5%, except beside narrow peaks and in dips. Those at the Fermi level are averaged over about 0.1 eV, so beside a steep edge they take in its tail.", "The rest of the states lies in shells that aren't named, such as most elements' outer s, or in no orbital, as between the atoms. Most metals' empty p shells aren't projected on, so their neighbours' counts and shares take in part of that weight.", "The d shell of Sc is wide enough to take in part of the neighbours' states, so its weight in the filled states and at the Fermi level can be too high.", "The remaining notes are on the crystal's structure and ground state.", "r²SCAN puts the magnetic metals Cr, Fe and Co too low in energy beside many of their compounds, so one that has been made can seem unstable, most of all where that element is among its competing phases.", "r²SCAN can give a metal moments that are too large, or that the real one lacks, and can choose the wrong order."], "values": {"filled_shells": {"Sc 3d": {"electrons_per_atom": 2.0, "centre_eV": -2.32, "lower_mark_eV": -6.3, "upper_mark_eV": -0.4}, "Co 3d": {"electrons_per_atom": 7.6, "centre_eV": -2.68, "lower_mark_eV": -5.0, "upper_mark_eV": -1.2}, "Zn 3d": {"electrons_per_atom": 9.9, "centre_eV": -7.44, "lower_mark_eV": -7.5, "upper_mark_eV": -7.4}, "C 2p": {"electrons_per_atom": 3.5, "centre_eV": -4.04, "lower_mark_eV": -6.0, "upper_mark_eV": -1.9}}, "states_at_the_fermi_level_per_eV_per_atom": 0.47, "mean_states_per_eV_per_atom_in_ranges_from_the_fermi_level": {"−1.5 to 0 eV": 0.47, "−0.3 to 0 eV": 0.38, "0 to 0.3 eV": 0.66, "0 to 1.5 eV": 0.8}, "shares_at_the_fermi_level_percent": {"Sc 3d": 47, "Co 3d": 30, "C 2p": 5, "the rest": 18}, "states_at_the_fermi_level_per_eV_per_atom_of_its_element": {"Sc 3d": 0.56, "Co 3d": 0.7, "Zn 3d": 0.009, "C 2p": 0.12}}, "structure": {"cell": {"a": 4.57, "c": 3.601}, "sites": [["Sc", "2e", 0, 0.5, 0.5], ["Co", "1a", 0, 0, 0], ["Zn", "1c", 0.5, 0.5, 0], ["C", "1b", 0, 0, 0.5]], "relaxed_in": "r²SCAN", "starting_structure": "a calculated one from the Open Quantum Materials Database"}, "ground_state": {"method": "r²SCAN", "program": "our DFT code", "energy_above_hull_meV_per_atom": 51, "magnetic_order": "antiferromagnetic"}, "notes_on_the_results": {"notes": ["Within 1.5 eV of the Fermi level the density of states, per eV and atom and averaged over about 0.1 eV, is highest (1.34) at the upper end of that range. Within 1.5 eV of the Fermi level it is lowest (0.30) at −0.55 eV."]}, "run_times": {"this_property": ["Our DFT code, r²SCAN single point with density of states (10 atoms, 320 k-points, 2,025-point k-mesh for the density of states, spin-polarised): 28 s on 16 vCPUs (AMD EPYC)."]}}